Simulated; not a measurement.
{"formula": "Ba2SrUO6", "space_group": "Fm-3m", "property": "elastic stiffness", "method": {"name": "r²SCAN, from the stresses under small strains with the atoms relaxed, at 0 K", "program": "dft", "known_error": "In our tests of r²SCAN on semiconductors and insulators without moments, the bulk modulus was typically 6% from the measured one (167 crystals), and the shear modulus 4%, mostly too high (57)."}, "notes": ["The values leave out spin–orbit coupling.", "The remaining notes are on the crystal's structure and ground state.", "A real form can lie above another if it is made at high pressure or temperature. DFT can also misrank two forms, as r²SCAN puts rutile above anatase, and hcp Co above bcc.", "Where empty 5f levels set the gap, that in r²SCAN can be far narrower than a hybrid functional's, and we haven't tested it against measurement.", "With spin–orbit coupling a gap in r²SCAN is usually too narrow, so it needn't be nearer the real one than the gap without."], "caution": "Some of these results are doubtful; see the notes after them.", "values": {"bulk_modulus_GPa": null, "shear_modulus_GPa": null, "young_modulus_GPa": null, "poisson_ratio": null, "elastically_stable": null, "elastic_constants_GPa": null, "density_g_per_cm3": 6.53}, "structure": {"cell": {"a": 8.913}, "sites": [["Ba", "8c", 0.25, 0.25, 0.25], ["Sr", "4a", 0, 0, 0], ["U", "4b", 0.5, 0.5, 0.5], ["O", "24e", 0.2674, 0, 0]], "relaxed_in": "r²SCAN", "starting_structure": "a calculated one from the Materials Project"}, "ground_state": {"method": "r²SCAN", "program": "dft", "energy_above_hull_meV_per_atom": 74, "magnetic_order": "none"}, "notes_on_the_results": {"notes": ["Two cells with opposite strains lie on average 0.09 meV per atom lower than they would if their stress were linear in the strain, so the stresses give no reliable elastic constants. That happens where the structure is a shallow saddle at 0 K, so that a small strain of either sign tips its atoms off their places.", "A linear fit to the stresses all the same gives, in GPa, C₁₁ = 172, C₁₂ = 49.9, C₄₄ = −0.9 (atoms relaxed under strains of about 1%). By those the crystal would be mechanically unstable, but such a fit can't show that it is. These numbers may be far off, and don't count as results.", "The remaining notes are on the crystal's structure and ground state.", "The crystal lies 74 meV per atom above another structure of this formula, one from the Materials Project in space group P2_1/c."]}, "run_times": {"this_property": ["r²SCAN relaxation in a fixed cell for the elastic constants, 3 runs (10 atoms, 5×5×5 k-mesh): from 11 s (1 step) to 45 s (5 steps) on 4 vCPUs (Intel Xeon), summing to 1.7 min."]}}